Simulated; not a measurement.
{"formula": "TiFeH", "space_group": "Pmma", "property": "magnetic ground state among collinear orders", "method": {"name": "r²SCAN", "program": "dft", "known_error": "On metals of V to Ni other than oxides and halides in our tests, it told rightly whether a magnet has a net moment or is an antiferromagnet in 82 of 96, made strong magnets' net moments 14% too large on average, and gave moments to 13 of 22 that have no magnetic order. Its competing phases and elements may have used one too. Put on one zero, their energies agreed within 0.13 meV per atom in nine of ten, but about one magnetic run in fifty ended in another state."}, "notes": ["The moments are spins alone, and a site's is that within a sphere whose radius is about 0.4 of its atom's shortest bond.", "The polarisation is averaged over about 0.1 eV.", "Moments that are too large can reverse the polarisation's sign, as they do in iron.", "In our tests r²SCAN made most magnetic metals' net moments too large, a few by over half. A weak moment can be several times too large, and even a large one may not be real."], "caution": "Some of these results are doubtful; see the notes after them.", "structure": {"cell": {"a": 4.392, "b": 2.996, "c": 4.451}, "sites": [["Ti", "2e", 0.25, 0, 0.2534], ["Fe", "2f", 0.25, 0.5, 0.7084], ["H", "2b", 0, 0.5, 0]], "relaxed_in": "r²SCAN", "starting_structure": "a calculated one from the Materials Project"}, "values": {"magnetic_order": "ferromagnetic", "kind_of_order_is_decided_in_this_method": true, "net_moment_μB_per_formula_unit": 0.99, "magnetisation_T": 0.39, "site_moments_μB": {"Ti": -0.5, "Fe": 1.61}, "spin_polarisation_at_fermi_level_percent": 29, "list_of_orders": [{"order": "parallel spins", "energy_meV_per_magnetic_atom": 0}, {"order": "spins opposed in none of the Fe–Fe pairs at 2.87 Å, all at 3.00 Å and none at 3.40 Å (1.2 μB on Fe)", "energy_meV_per_magnetic_atom": 62}, {"order": "spins opposed in none of the Fe–Fe pairs at 2.87 Å, half at 3.00 Å and none at 3.40 Å", "energy_meV_per_magnetic_atom": 63}, {"order": "spins opposed in all of the Fe–Fe pairs at 2.87 Å, none at 3.00 Å and none at 3.40 Å", "energy_meV_per_magnetic_atom": 65}]}, "ground_state": {"method": "r²SCAN", "program": "dft", "energy_above_hull_meV_per_atom": 124}, "notes_on_the_results": {"notes": ["By their coarse meshes of k-points, the list's energies can be several meV off.", "The opposed moments on Ti are too small to count in the order's name, and over 0.5 μB they would make it ferrimagnetic.", "This is the lowest state found from 20 collinear starts. The list's distances and energies, per Fe, are from rougher runs with fewer k-points, on the structure relaxed from parallel spins. With the two compared states relaxed and with the full k-points, the best other state lies 51 meV per Fe higher. The list leaves out further states, from +79 up."]}}